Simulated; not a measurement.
{"formula": "Sr2FeScAsO3", "space_group": "P4/nmm", "property": "altermagnetism and spin splitting", "method": {"name": "r²SCAN", "program": "dft", "known_error": "Its classing of a given order agreed with a second analysis for all 137 antiferromagnets in our tests, so it is as sure as the calculated order and structure."}, "notes": ["These values belong to the calculated collinear order, which may well not be the real one, and another order would have others.", "In the calculated order, spins are opposed in half of the Fe–Fe pairs at 2.87 Å and in all at 4.06 Å. The real crystal's pattern can be another.", "The remaining notes are on the crystal's structure and ground state.", "In square sheets of Fe in tetrahedra, r²SCAN gives moments that are too large, and often a gap. Real crystals with such sheets are mostly metals, with smaller moments or, as in FeSe and LiFeAs, no magnetic order.", "r²SCAN can choose the wrong magnetic order, or give one to a crystal that really has none."], "caution": "The crystal's structure or ground state is in some doubt; see the notes after the results.", "structure": {"origin_choice": 2, "cell": {"a": 4.063, "c": 15.862}, "sites": [["Sr", "2c", 0.25, 0.25, 0.191], ["Sr", "2c", 0.25, 0.25, 0.4147], ["Fe", "2a", 0.75, 0.25, 0], ["Sc", "2c", 0.25, 0.25, 0.6907], ["As", "2c", 0.25, 0.25, 0.9126], ["O", "2c", 0.25, 0.25, 0.5661], ["O", "4f", 0.75, 0.25, 0.2889]], "relaxed_in": "r²SCAN", "starting_structure": "a calculated one from the Materials Project"}, "values": {"is_altermagnet": false, "largest_spin_moment_within_a_sphere_μB": 2.94}, "ground_state": {"method": "r²SCAN", "program": "dft", "energy_above_hull_meV_per_atom": 0, "magnetic_order": "antiferromagnetic"}, "notes_on_the_results": {"notes": ["It isn't an altermagnet, since a translation takes one spin's atoms to the other's, which makes the two spins' bands the same at every k-point. None of the orders that were searched is one.", "The remaining notes are on the crystal's structure and ground state.", "In its magnetic order, a distortion strains the crystal by up to 0.5%, which is averaged out in the structure that is given."]}}